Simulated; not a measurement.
{"formula": "LaCrO3", "space_group": "R-3c", "property": "Raman spectrum", "method": {"name": "harmonic modes at Γ, from force constants by displacements in r²SCAN+U, and Raman tensors by perturbation theory in PBEsol, with Placzek's formula for a powder's areas at 532 nm and 300 K, off resonance", "program": "The DFT code, with our own scripts for the modes, their symmetries and their areas", "known_error": "In our tests on 11 magnets with a gap, ten of them with a U, half of 62 measured Raman lines were met within 1.2%, and nine in ten within 3.8%."}, "notes": ["Strongest means of largest area. Widths aren't calculated, and a narrow line may stand taller.", "At third order the DFT code takes a magnet only in a GGA without a U, whose gap is usually far too narrow, and the response may then be several times too large. So the lines' areas, the permittivity and any longitudinal frequency are unsettled, and nothing that rests on them counts as a value.", "Only a few kinds of bond are examined in naming a mode's motion, so it may also stretch others.", "Scattering by magnons is left out.", "The remaining notes are on the crystal's structure and ground state.", "In our tests on oxides, the gap in r²SCAN with a U missed measured ones by 0.5 eV on average, and was about as often too wide as too narrow.", "r²SCAN+U can choose the wrong magnetic order, or give one to a crystal that really has none."], "caution": "Some of these results are doubtful; see the notes after them.", "structure": {"cell": {"a": 5.534, "c": 13.298}, "sites": [["La", "6a", 0, 0, 0.25], ["Cr", "6b", 0, 0, 0], ["O", "18e", 0.438, 0, 0.25]], "relaxed_in": "r²SCAN+U (U = 1 eV on Cr)", "starting_structure": "a calculated one from the Materials Project"}, "values": {"lines_allowed_by_symmetry": 5, "strongest_line_cm-1": null, "strongest_line_percent_of_area": null, "strongest_line_efficiency_1e-9_per_cm_per_sr": null, "total_efficiency_1e-9_per_cm_per_sr": null, "lines": [{"frequency_cm-1": 45, "symmetry": "Eg", "area_percent_of_strongest": null, "kinetic_energy_and_motion": "O 81%, La 19%"}, {"frequency_cm-1": 168, "symmetry": "Eg", "area_percent_of_strongest": null, "kinetic_energy_and_motion": "La 81%, O 19%"}, {"frequency_cm-1": 279, "symmetry": "A1g", "area_percent_of_strongest": null, "kinetic_energy_and_motion": "O 100%"}, {"frequency_cm-1": 427, "symmetry": "Eg", "area_percent_of_strongest": null, "kinetic_energy_and_motion": "O 100%"}, {"frequency_cm-1": 595, "symmetry": "Eg", "area_percent_of_strongest": null, "kinetic_energy_and_motion": "O 100%; stretches Cr–O"}], "optical_modes_by_where_symmetry_allows_them": {"Raman": "A1g + 4Eg", "infrared": "3A2u + 5Eu", "neither Raman nor infrared": "2A1u + 3A2g"}, "mean_electronic_permittivity_in_PBEsol": null}, "ground_state": {"method": "r²SCAN+U", "program": "dft", "energy_above_hull_meV_per_atom": 0, "magnetic_order": "antiferromagnetic"}, "notes_on_the_results": {"notes": ["Its lines under 50 cm⁻¹ aren't counted among the strongest, in the shares or in the efficiencies. They lie close to the laser's own line, and their areas go nearly as the inverse square of an unsure frequency. As calculated, and in percent of the strongest line above 50 cm⁻¹, the area is 259 at 45 cm⁻¹.", "By the unsettled areas, the line of largest area above 50 cm⁻¹, at 279 cm⁻¹ and of symmetry A1g, has an efficiency of 1010 × 10⁻⁹ per cm and steradian, and 45% of the area of all the lines above 50 cm⁻¹. Together, they have 2225 × 10⁻⁹ per cm and steradian.", "In the vibration at 279 cm⁻¹, with the largest move of an atom taken as 0.1 Å, the first-order changes of length include +0.02 Å for Cr–O (1.97 Å long) and −0.10 to +0.01 Å for La–O (2.42 to 2.75 Å long, and changing most at 2.42).", "With a least direct gap of only 1.35 eV in PBEsol, the Raman strengths are rough, and in our test a gap of 1.2 eV gave ZnO the wrong strongest line. They grow fast as a gap narrows, so any error in the gap shows in them, and a laser of 2.33 eV that is near the real gap, or above it, gives other strengths, by resonance.", "A separate calculation of its harmonic spectrum, by frozen waves, found no imaginary mode at its own wavevectors."]}, "run_times": {"this_property": ["r²SCAN+U finite-difference Γ-point phonons with their ground state (10 atoms, 5×5×5 k-mesh, spin-polarised): 2.4 min on 16 vCPUs (AMD EPYC).", "PBEsol single point, 2 runs (10 atoms, spin-polarised): 9 s (80 k-points) and 20 s (7×7×7 k-mesh) on 4 vCPUs (Intel Xeon).", "PBEsol DFPT Raman tensors and χ⁽²⁾ with their ground state (10 atoms, 5×5×5 k-mesh, 6×6×6 k-mesh for the field's response in a reduced basis, spin-polarised): 5.8 min on 16 vCPUs (Intel Xeon).", "PBEsol single point with band energies (10 atoms, 7×7×7 k-mesh, bands at 92 k-points, spin-polarised): 5 s on 16 vCPUs (AMD EPYC).", "PBEsol single point with band energies, 4 runs (10 atoms, 7×7×7 k-mesh, spin-polarised): from 19 s (bands at 15 k-points) to 29 s (bands at 37 k-points) on 4 vCPUs (Intel Xeon), summing to 91 s.", "Together these used 2.3 vCPU-hours."]}}